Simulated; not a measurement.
{"title": "HCl splitting its H–Cl bond, from starts over Zn and O, on amorphous InGaZnO₄ with 6.9 OH per nm²", "sort": "an etchant's dissociation", "process": "chemical etching, by neutral molecules or atoms in a vacuum, with no ions, light or solvent", "equation": "the surface + HCl(g) → Cl (on 1 Ga) + H (on 1 O)", "notation": "A star marks an atom that is bound to the rest of the solid, a dot a dangling bond, and (g) one molecule or atom in the gas.", "surface": "amorphous InGaZnO₄ with 6.9 OH per nm².", "molecules": ["HCl, hydrogen chloride"], "series": [{"series": "A molecule parts over two of the surface's atoms (the proton's relay: none; the surface: amorphous InGaZnO₄ with 6.9 OH per nm²; the atoms to which its halves are drawn: Zn and O)", "what_changes": "the etchant", "here": "HCl"}, {"series": "A molecule parts over two of the surface's atoms (the etchant: HCl; the proton's relay: none; the atoms to which its halves are drawn: a cation and O)", "what_changes": "the surface and its site", "here": "amorphous InGaZnO₄ with 6.9 OH per nm²; Zn and O"}], "method": {"slab": "The slab was cut from a glass that the learned potential PET-MAD-S 1.6 quenched from the melt, and that r²SCAN+rVV10 relaxed to zero stress. Its lower part is held, and carries three split water molecules. That potential placed the water, and annealed the slab, and r²SCAN+rVV10 then chose among several forms. For this record DFT relaxed all but the 49 held atoms of the slab's 105 (Ga₁₂In₁₂Zn₁₂H₁₄O₅₅), in a periodic cell of 10.83 by 10.76 Å at 88° (1.16 nm²) that is 27.5 Å high.", "dft": "Plane-wave PAW DFT, with a cutoff of 540 eV (around which the plane waves fade out), the Γ point alone, Gaussian smearing of 0.01 eV and a dipole correction. Each gas is one molecule in a box, at the same cutoff. Structures were converged on r²SCAN+rVV10's own forces, to 0.03 eV/Å unless a doubt says otherwise, by our optimiser, in which a learned potential only chooses the next point. Each energy is then a single point with a search for lower electronic states, magnetic ones included. The values in HSE06-D3(BJ), rev-vdW-DF2, RPBE and ωB97M-V are such single points on r²SCAN+rVV10's structures, and not those methods' own minima or saddles. RPBE has no dispersion term, so can put a state that dispersion binds, as it does a large adsorbed molecule, far too high.", "search": "Paths were searched with the potential PET-MAD (PET-MAD-S 1.6, learned from r²SCAN without spin), with D3(BJ) added. From 8 choices of reacting atoms it relaxed 128 poses with the bonds half made, tried to climb from 26 of them to saddles, and drove the bonds from 16 other starts, and found 16 paths, repeats included. The choices were of these sorts: over two bonded atoms; over two atoms that aren't bonded. One of the lowest paths was then tried in DFT. A lower path, or another reaction altogether, may exist. Any barrier between the gas and the path's start wasn't searched for in DFT. Beside those counts, a second search from 40 new starts, with another learned potential, offered DFT two further paths.", "zero_point_terms": "They are harmonic, from the vibrations of 11 atoms at and around the reacting bonds, with all the others held."}, "known_errors": ["This sort of step hasn't been checked against measurements. Where 17 saddles from the same search were set against experiments, mostly for small molecules on silicon and metals, r²SCAN+rVV10's energy from the gas was off by 0.38 eV on average (70% of their mean size), and too low in 16.", "In a random 44 steps with a whole barrier, a harder search from another seed moved that by a mean 0.04 eV (3%), and lowered no highest saddle by over 0.05 eV, but in two it found only a barrier 0.3 or 0.5 eV (5 or 48%) higher. Of eight with a partial or stray path, it lowered one by 1.05 eV (75% of those barriers' mean). Of 11 with no barrier, it gave a saddle in one. ", "Energies are electronic ones, extrapolated to no smearing, with no zero-point, thermal or entropy terms and no spin–orbit coupling. They hold for this slab and coverage, and the slab's size wasn't varied for this case."], "doubts": ["This is one patch of 1.2 nm² of one glass, whose sites differ from each other and from other patches'."], "reacting_bonds": {"mechanism_searched": "The molecule's Cl is drawn towards Zn, but may end elsewhere. Its H is drawn towards O, but may end elsewhere.", "site_and_mechanism": "over two bonded atoms", "bonds_to_break": ["Cl106–H107"], "pairs_that_the_search_drew_together": ["Zn62–Cl106", "O71–H107"]}, "outcome": "No barrier was found along this path. DFT followed it downhill to the reacted state. It starts 0.18 eV below the reactants apart, with the gas's nearest atom 2.7 Å from one of the surface's.", "values": [{"quantity": "barrier from the path's start to its end", "definition": "No saddle was found, in r²SCAN+rVV10. The other methods didn't test that.", "eV": {"r²SCAN+rVV10": 0.0}}, {"quantity": "reaction energy", "definition": "The energy of the path's end less that of the reactants apart. It's negative where the step releases energy. The product is the minimum in which this path ends, and may not be the lowest.", "eV": {"r²SCAN+rVV10": -1.16, "HSE06-D3(BJ)": -1.08, "rev-vdW-DF2": -0.98, "RPBE": -0.36, "ωB97M-V": -1.1}, "agreement": "The slab's 4 methods with dispersion agree on the sign, and span 0.18 eV, or 16% of r²SCAN+rVV10's value. RPBE, without dispersion, has the same sign as r²SCAN+rVV10.", "zero_point_term_to_add_eV": {"r²SCAN+rVV10": 0.16}}, {"quantity": "reaction energy to the lowest product found", "definition": "The energy of the same bond's splitting, to the lowest product of a separate search over sites and conformers, which a learned potential proposed and DFT relaxed. No path to that product was calculated. This case's series take this value. Its route or site: over two bonded atoms. In it Zn62 is bonded to O74, O94, O100 and Cl106; O71 is bonded to H107, Ga83 and In59; Cl106 is bonded to Zn62; H107 is bonded to O71. The lowest product also has Zn62–O100 formed, and Zn62–O71, Zn62–O80 and Zn75–O100 parted, which its energy includes.", "eV": {"r²SCAN+rVV10": -1.7, "HSE06-D3(BJ)": -1.82, "rev-vdW-DF2": -1.55, "RPBE": -1.37, "ωB97M-V": -1.73}, "agreement": "The slab's 4 methods with dispersion agree on the sign, and span 0.27 eV, or 16% of r²SCAN+rVV10's value. RPBE, without dispersion, has the same sign as r²SCAN+rVV10."}], "states": {"about": "All of these are r²SCAN+rVV10's, unless a key names another method. An atom's number is its place in the cell, and a bonded neighbour is any atom within about 1.3 times the sum of the covalent radii, which at a saddle can be a mere contact. Energies count from the surface before the step, with any arriving gas far away. Stiff vibrations are the harmonic ones above 1300 cm⁻¹, of the atoms around the reacting bonds alone. A slab's gap and edges are those of the whole thin slab at its k-points, surface states and underside included, so they aren't the material's own. Where a molecule has no bound empty level, its LUMO is a state of its box. The dipole is the whole cell's, and is positive where its positive end is on top.", "in_order": [{"state": "the surface before the step", "is": "a minimum", "stiff_vibrations_per_cm": [3838], "bonded_neighbours_Å": {"Zn62": "O74 1.89, O71 1.94, O94 1.96, O80 2.12", "O71": "Ga83 1.83, Zn62 1.94, In59 2.11"}, "bader_charges_e": {"Zn62": 1.31, "O71": -1.31}, "gap_eV": {"r²SCAN+rVV10": 1.91, "HSE06-D3(BJ)": 3.06}, "band_edges_from_the_vacuum_eV": {"r²SCAN+rVV10": {"highest_filled": -5.87, "lowest_empty": -3.96}, "HSE06-D3(BJ)": {"highest_filled": -6.7, "lowest_empty": -3.64}}, "dipole_e_Å": -0.32}, {"state": "the arriving gas", "is": "a molecule of HCl", "lengths_Å": {"Cl106–H107": 1.28}, "stiff_vibrations_per_cm": [2974], "bonded_neighbours_Å": {"Cl106": "H107 1.28", "H107": "Cl106 1.28"}, "bader_charges_e": {"Cl106": -0.29, "H107": 0.29}, "homo_lumo_gap_eV": {"r²SCAN+rVV10": 7.77, "HSE06-D3(BJ)": 8.29}}, {"state": "the path's start", "is": "no minimum, but the point from which DFT's free relaxation began, as the potential's search placed it", "energy_eV": -0.18, "lengths_Å": {"Cl106–H107": 1.28, "Zn62–Cl106": 4.52, "O71–H107": 4.48}}, {"state": "the path's end", "is": "a minimum", "energy_eV": -1.16, "lengths_Å": {"Cl106–H107": 2.18, "Zn62–Cl106": 3.31, "O71–H107": 2.9}, "stiff_vibrations_per_cm": [3492, 3844], "bonded_neighbours_Å": {"Zn62": "O74 1.91, O94 1.94, O71 1.95, O80 2.13", "O71": "Ga83 1.86, Zn62 1.95, In59 2.09", "Cl106": "Ga70 2.29", "H107": "O77 0.98"}, "bader_charges_e": {"Zn62": 1.32, "O71": -1.3, "Cl106": -0.66, "H107": 0.6, "sum over the atoms from the gas": -0.05}, "gap_eV": {"r²SCAN+rVV10": 1.86, "HSE06-D3(BJ)": 3.01}, "dipole_e_Å": -0.55, "other_bonds_since_the_reactants": "Ga70–Cl106 and O77–H107 formed"}]}, "structures": {"about": "Positions in Å of the reacting groups and the atoms that hold them, with the vacuum along +z. The minima and saddles are r²SCAN+rVV10's. The slab is periodic in its plane, so two bonded atoms may be printed a cell apart.", "the path's start": "In59 6.53 1.25 13.60; Zn62 9.22 0.30 15.72; Ga70 8.40 3.36 14.99; O71 7.40 0.04 15.09; O74 9.73 2.11 15.43; O77 6.60 2.94 15.01; O80 10.49 -1.13 14.83; Ga83 6.69 -1.58 15.58; O94 9.66 -0.69 17.35; Cl106 7.43 0.57 19.86; H107 7.40 1.70 19.25", "the path's end": "In59 6.65 1.35 13.55; Zn62 9.32 0.37 15.79; Ga70 8.65 3.36 15.29; O71 7.51 0.19 15.07; O74 10.06 2.10 15.42; O77 6.47 3.05 15.09; O80 10.55 -1.08 14.83; Ga83 6.78 -1.46 15.50; O94 9.71 -0.68 17.37; Cl106 8.10 2.94 17.47; H107 6.49 2.73 16.02"}, "run_times": ["search for the step's paths with the learned potential PET-MAD and D3(BJ) (107 atoms): 2,194 s on 16 vCPUs (AMD EPYC).", "starts for a second search with the learned potential PET-MAD and D3(BJ) (107 atoms): 316 s on 8 vCPUs (AMD EPYC).", "searches for saddles and their ends with a learned potential, and not DFT (107 atoms): 35 s on one shared H100.", "single points on a second search's paths with the learned potential PET-MAD and D3(BJ) (107 atoms): 164 s on 4 vCPUs (AMD EPYC).", "r²SCAN+rVV10 relaxation, with the learned potential PET-MAD choosing the steps, 4 runs (105 to 107 atoms): 36 to 115 s each on 16 vCPUs (AMD EPYC, Intel Xeon).", "r²SCAN+rVV10 single point, with a search for lower electronic states, 6 runs (105 to 107 atoms): 51 to 119 s each on 16 vCPUs (AMD EPYC, Intel Xeon).", "r²SCAN+rVV10 relaxation of a molecule in the DFT code, with the learned potential PET-MAD choosing the steps (2 atoms): 11 s on 8 vCPUs (AMD EPYC).", "r²SCAN+rVV10 single point of a molecule in the DFT code, with a search for lower electronic states (2 atoms): 15 s on 8 vCPUs (AMD EPYC).", "r²SCAN+rVV10 search for saddles and their ends in the DFT code, with the learned potential PET-MAD choosing the steps (107 atoms): 308 s on 16 vCPUs (Intel Xeon).", "search for the lowest product with the learned potential PET-MAD and D3(BJ) (107 atoms): 326 s on 16 vCPUs (Intel Xeon).", "rev-vdW-DF2 single point, with a search for lower electronic states, 3 runs (105 to 107 atoms): 46 to 56 s each on 16 vCPUs (AMD EPYC, Intel Xeon).", "RPBE single point, with a search for lower electronic states, 3 runs (105 to 107 atoms): 34 to 56 s each on 16 vCPUs (AMD EPYC, Intel Xeon).", "HSE06-D3(BJ) single point, with a search for lower electronic states (107 atoms): 182 s on 16 vCPUs (AMD EPYC).", "ωB97M-V single point, with a search for lower electronic states (107 atoms): 966 s on 16 vCPUs (Intel Xeon).", "rev-vdW-DF2 single point of a molecule in the DFT code, with a search for lower electronic states (2 atoms): 12 s on 8 vCPUs (AMD EPYC).", "RPBE single point of a molecule in the DFT code, with a search for lower electronic states (2 atoms): 6 s on 8 vCPUs (AMD EPYC).", "HSE06-D3(BJ) single point of a molecule in the DFT code, with a search for lower electronic states (2 atoms): 14 s on 8 vCPUs (AMD EPYC).", "ωB97M-V single point of a molecule in the DFT code, with a search for lower electronic states (2 atoms): 33 s on 8 vCPUs (AMD EPYC).", "HSE06-D3(BJ) single point, with a search for lower electronic states, 2 runs (105 to 107 atoms): 13 to 16 s each on one H200.", "ωB97M-V single point, with a search for lower electronic states, 2 runs (105 to 107 atoms): 23 to 28 s each on one H200.", "r²SCAN+rVV10 force constants by finite differences in the DFT code, 2 runs (105 to 107 atoms): 708 to 834 s each on 16 vCPUs (AMD EPYC 9755).", "r²SCAN+rVV10 force constants by finite differences in the DFT code (2 atoms): 27 s on 8 vCPUs (AMD EPYC)."]}